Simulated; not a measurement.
{"formula": "K3VO2(SO4)2", "space_group": "P2_1", "property": "Seebeck coefficient against doping and temperature", "of": {"carriers": "holes"}, "method": {"name": "Boltzmann equation at a constant relaxation time, on HSE06's bands with spin–orbit coupling, as our own script fitted them to its levels and r²SCAN's", "program": "The DFT code and BoltzTraP2 26.3.1", "known_error": "In our only tests with gaps over 1 eV in r²SCAN, on three oxides and TiCoSb, whose gaps reach 2.2 eV, it fell short of all 14 measured coefficients, typically by a third. Our checks add no k-points between the lines that a note describes, so a value can occasionally be off by several times what they show, above all where many bands cross near an edge, as in a supercell."}, "notes": ["Each mass is that of one parabolic band with as many holes and the same conductivity or Seebeck coefficient.", "The values without an axis are for grains of all orientations side by side. In so low a symmetry the axes are the conductivity's principal ones, which are found anew at each doping and temperature.", "While one sign of carrier conducts, the coefficient depends on how the relaxation time changes with energy, and not on its length. The second set of values has scattering in proportion to the density of states, which in doped crystals missed measurements by more, nearly always falling short, and sometimes had the wrong sign.", "Doping only moves the Fermi level in the static crystal's bands, which is crude at 10²¹ per cm³. Phonon drag and polarons are left out, and whether the crystal can be so doped or so heated isn't calculated.", "The remaining notes are on the crystal's structure and ground state.", "In a chromate or an alkali metal's vanadate, the gap in r²SCAN can be too wide, as four were by 15 to 23% in our tests."], "caution": "Some of these results are doubtful; see the notes after them.", "values": {"net_doping_per_cm3": [1e+18, 1e+19, 1e+20, 1e+21], "seebeck_coefficient_microvolt_per_K": {"300 K": [775, 577, 378, 171], "600 K": [821, 623, 424, 226], "900 K": [871, 673, 474, 279]}, "seebeck_coefficient_with_scattering_by_density_of_states_microvolt_per_K": {"300 K": [767, 569, 370, 166], "600 K": [851, 652, 454, 261], "900 K": [911, 713, 515, 320]}, "seebeck_coefficient_by_axis_microvolt_per_K": {"best conducting": {"300 K": [772, 574, 375, 167], "600 K": [804, 605, 406, 205], "900 K": [879, 681, 483, 287]}, "second": {"300 K": [777, 579, 379, 172], "600 K": [832, 633, 435, 238], "900 K": [852, 654, 455, 259]}, "third": {"300 K": [780, 582, 382, 177], "600 K": [844, 645, 447, 250], "900 K": [896, 698, 500, 304]}}, "conductivity_over_relaxation_time_1e18_per_ohm_m_s": {"300 K": [0.00014, 0.0014, 0.014, 0.13], "600 K": [8.1e-05, 0.00081, 0.008, 0.074], "900 K": [6.5e-05, 0.00065, 0.0065, 0.062]}, "conductivity_over_relaxation_time_by_axis_1e18_per_ohm_m_s": {"best conducting": {"300 K": [0.0002, 0.002, 0.02, 0.18], "600 K": [0.00011, 0.0011, 0.011, 0.096], "900 K": [8.4e-05, 0.00084, 0.0084, 0.081]}, "second": {"300 K": [0.00017, 0.0017, 0.017, 0.15], "600 K": [0.0001, 0.001, 0.0099, 0.092], "900 K": [7.8e-05, 0.00078, 0.0077, 0.073]}, "third": {"300 K": [5.8e-05, 0.00058, 0.0057, 0.05], "600 K": [3.6e-05, 0.00036, 0.0036, 0.034], "900 K": [3.3e-05, 0.00033, 0.0032, 0.032]}}, "fermi_level_below_the_valence_band_top_eV": {"300 K": [-0.21, -0.15, -0.09, -0.03], "600 K": [-0.45, -0.33, -0.21, -0.08], "900 K": [-0.69, -0.51, -0.33, -0.14]}, "conductivity_mass_in_electron_masses": {"300 K": [200, 200, 200, 220], "600 K": [350, 350, 350, 380], "900 K": [430, 430, 440, 460]}, "seebeck_mass_in_electron_masses": {"300 K": [8.9, 8.9, 8.7, 7.4], "600 K": [6.3, 6.3, 6.3, 6.0], "900 K": [6.2, 6.2, 6.2, 6.2]}, "highest_power_factor_over_relaxation_time_1e10_W_per_m_K2_s": {"300 K": 0.38, "600 K": 0.38, "900 K": 0.48}, "doping_at_that_power_factor_per_cm3": {"300 K": 7e+20, "600 K": 1e+21, "900 K": 1e+21}, "seebeck_coefficient_at_that_power_factor_microvolt_per_K": {"300 K": 203, "600 K": 226, "900 K": 279}, "gap_of_these_bands_eV": 5.25}, "structure": {"cell": {"a": 7.369, "b": 7.23, "c": 10.007, "beta": 104.27}, "sites": [["K", "2a", 0.0128, 0, 0.2333], ["K", "2a", 0.2856, 0.5651, 0.4508], ["K", "2a", 0.4157, 0.2628, 0.0901], ["V", "2a", 0.2497, -0.0112, 0.6462], ["S", "2a", 0.0525, 0.9662, 0.8452], ["S", "2a", 0.4642, 0.2995, 0.7537], ["O", "2a", 0.0572, 0.1334, 0.7586], ["O", "2a", 0.0788, 0.9517, 0.5121], ["O", "2a", 0.1198, 0.0033, 0.9912], ["O", "2a", 0.1294, 0.3751, 0.1923], ["O", "2a", 0.1938, 0.8403, 0.7964], ["O", "2a", 0.3268, 0.2379, 0.6162], ["O", "2a", 0.3611, 0.8499, 0.2794], ["O", "2a", 0.3783, 0.4535, 0.81], ["O", "2a", 0.4224, 0.8598, 0.6267], ["O", "2a", 0.4768, 0.1321, 0.8406]], "relaxed_in": "r²SCAN", "starting_structure": "a calculated one from the Materials Project"}, "ground_state": {"method": "r²SCAN", "program": "dft", "energy_above_hull_meV_per_atom": 7, "magnetic_order": "none"}, "notes_on_the_results": {"notes": ["The holes are so heavy that they may hop rather than move in bands, which the calculation assumes.", "The bands are r²SCAN's, corrected by a fit to HSE06's own levels at 31 k-points. Near the edges the fit misses a point that is left out of it by about 1 meV, on average.", "The bands have a gap of 5.25 eV, against a gap of 3.89 eV in r²SCAN with spin–orbit coupling.", "Within 0.3 eV of their top, the valence bands have maxima at Γ (one valley), at the zone-boundary point k = (0, 0.5, 0) (one valley, 0.01 eV lower), at Γ (one valley, 0.14 eV lower), at the zone-boundary point k = (0.5, 0.5, −0.5) (one valley, 0.18 eV lower) and further off at other points. Here k is in the reciprocal axes of the conventional cell. Valleys with a barrier of under 15 meV between them count as one. Where two bands cross, the interpolation can make the crossing look like a valley.", "The sums count the calculated bands' states within 1.2 eV of the band edges, with BoltzTraP2's limit on the Fermi function's argument (fd._FD_XMAX) set to 60. For the second set, our script finds the mean squared velocity at each energy in bins of 0.005 meV, on up to eight randomly shifted k-meshes.", "BoltzTraP2 interpolated the bands from 100 k-points that symmetry leaves distinct, and misses further points near the edges by about 1 meV. The crystal's lattice planes lie up to 9.7 Å apart, so each k-point near a band edge was put on a line of 12 across the zone, at right angles to those planes. As a check, the sums were repeated with lines of half as many, and with a Fourier series that is smoother from one line to the next, each time with other random shifts. That changes the given tables of Seebeck coefficients and conductivities by 3% or less, with a coefficient's size taken as at least 86 μV/K and at most 500.", "The highest power factor is sought among the dopings of 10¹⁷ to 10²¹ per cm³ that give the coefficient the carriers' own sign, and leave the Fermi level within 0.5 eV of the gap. At 600 and 900 K it is still rising at one of those limits."]}, "run_times": {"this_property": ["r²SCAN+SOC single point with band energies, 3 runs (32 atoms, 24 k-points): from 52 s (bands at 6 k-points) to 2.1 min (bands at 36 k-points) on 16 vCPUs (Intel Xeon), summing to 4.5 min.", "Gaussian-process model of a hybrid's correction to the bands, 3 runs: 1 s each on 4 vCPUs (AMD EPYC), summing to 3 s.", "HSE06+SOC single point with band energies, 5 runs (32 atoms, 12 k-points, light settings): from 96 s (bands at 4 k-points) to 6.1 min (bands at 6 k-points) on 32 vCPUs, summing to 20 min.", "r²SCAN+SOC single point with band energies, 2 runs (32 atoms, 24 k-points, bands at 40 k-points): 4.3 to 5.5 min each on 16 vCPUs (Intel Xeon).", "BoltzTraP2, band interpolation and Boltzmann transport, 3 runs (32 atoms, 40 bands): from 33 s (52 irreducible k-points) to 47 s (100 irreducible k-points) on 4 vCPUs (AMD EPYC), summing to 1.9 min.", "BoltzTraP2, band interpolation and search for valleys (32 atoms, 40 bands, 26 irreducible k-points): 2 s on 4 vCPUs (AMD EPYC).", "Together these used 14 vCPU-hours."]}}